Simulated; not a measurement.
{"material": "ZrC on InP(001)", "family": "semiconductors under one contact", "design": {"semiconductor": "InP", "face": "(001)", "contact": "ZrC"}, "name": "ZrC on InP(001)", "semiconductor": "InP", "semiconductor_face": "(001)", "contact": "ZrC", "contact_structure": "rock salt", "contact_space_group": "Fm-3m", "spin": "none, so any magnetic order is left out", "terminating_element": null, "segregated_element": null, "method": "Periodic cells of alternating semiconductor and contact, each with two interfaces and its own orientation of the contact, which takes the strain. The learned potential PET-MAD chose each cell's endings and arrangement. Our DFT code then relaxed all but the semiconductor's middle in r²SCAN (PAW, 480 eV). A barrier joins r²SCAN's Fermi level to the bulk's HSE06 band edges through the electrostatic potential in that middle, with spin–orbit coupling in the valence edge. It and the interface energy are means of the cell's two interfaces. The interface energy is against the bulk semiconductor and the strained contact, whose strain energy is the learned potential's, at the chemical potentials given, which are in the middle of any range that is left free, and against the pure element for any added atoms. That with no reservoir has each cell at the potentials that favour it least, of those that the two crystals allow. A relaxation has settled once its forces are under 0.12 eV/Å and the next step promises under 0.03 eV, or once they are under 0.35 eV/Å and two steps have gained under 0.03 eV.", "check_against_measurements": {"summary": "The calculated electron barriers were compared with 84 published values, for cleanly laid metals and a few silicides on 16 semiconductors, and their difference between two semiconductors under one contact was 0.42 eV off (root mean square), or 0.38 eV without two partly finished cases. Diamond, SiC, GaN and ZnO were then set aside, as their barriers had been 0.6 to 1.2 eV off in separate checks of changing the contact, and on the other eleven it was 0.30 eV off, against 0.58 eV for predicting none, with barriers that were 0.16 eV too low on average, and nearly 0.4 eV on ZnS, ZnTe and CdTe. The difference between two contacts on one III–V crystal was worse than predicting none, and so was that between two nitrides or other such compounds on Si or Ge. On Ge, counting a later comparison, six of the seven contacts that were calculated under 0.35 eV measure 0.49 to 0.60. The ordered alloys, InAs, GaSb, AlSb, AlP, BP, BAs, BeTe, CdSe, the polar faces of CdS, compound contacts on any of these but Si and Ge, hole barriers, interface energies and the effect of changing the face are unchecked.", "properties": {"electron barrier": {"bar": "missed, with an error in a change of 0.42 eV, against a bar of 0.40 and 1.50 for predicting no change, once two partly finished cases are counted", "least_change_taken_as_resolved": "0.45 eV"}}, "failed": {"a barrier's change between two contacts on one III–V crystal": "an error in a change of 0.22 eV, against a bar of 0.40 and 0.17 for predicting no change", "a barrier's change between two nitrides or other such compounds on Si or Ge": "an error in a change of 0.36 eV, against a bar of 0.40 and 0.26 for predicting no change"}}, "notes": ["with one cell, the barrier is that of the arrangement found, and another search could give a different one", "every interface is clean and at 0 K; the search lets the outer 3 to 4 Å of each crystal mix, which for a reactive metal can take up most or all of the contact, as that may be only 11 Å thick", "the search is short and can miss the lowest arrangement, and the barriers have no image lowering or band bending", "the k-mesh is shifted to leave out the zone's centre, so states at a band's very edge aren't sampled; a negative barrier means that the Fermi level lies in the band, and its size is rough", "VASP supplied the band edges' small steps from the k-mesh to the true extrema, and the spin–orbit shift"], "caution": "Some of these results are doubtful; see the notes after them.", "electron_barrier_eV": -0.12, "hole_barrier_eV": 1.45, "hse06_band_gap_eV": 1.34, "interface_energy_J_per_m2": 0.12, "interface_energy_with_no_reservoir_J_per_m2": 1.34, "values_are": "means over the cells", "cells_without_a_result": 0, "barrier_standard_error_eV": 0.14, "barrier_standard_error_is": "from the 0.14 eV by which such a contact's cells usually scatter", "chemical_potentials_against_the_elements_eV": {"In": -0.38, "P": -0.38, "Zr": -1.07, "C": -1.07}, "cells": [{"contact_face": "(111)", "contact_strains_percent": [2.3, -1.6], "area_angstrom2": 87.1, "formula": "C45In40P47Zr55", "electron_barrier_eV": -0.12, "hole_barrier_eV": 1.45, "interface_energy_J_per_m2": 0.12, "rough_electron_barriers_at_the_semiconductors_upper_and_lower_faces_from_the_field_in_its_middle_eV": [-0.21, -0.02], "k_mesh": [6, 2, 1], "largest_force_eV_per_angstrom": 0.094, "relaxation_settled": true, "thickest_mixed_layer_angstrom": 1.3, "contact_atoms": 100, "contact_atoms_over_3.6_angstrom_from_the_semiconductors": 68, "structure_from_the_learned_potential": {"lattice_angstrom": [[4.174, 4.174, 0.0], [-12.523, 8.349, 0.0], [-3.684, 4.355, 41.245]], "species": ["Zr", "Zr", "Zr", "Zr", "Zr", "Zr", "Zr", "Zr", "Zr", "C", "C", "C", "C", "C", "C", "C", "C", "C", "Zr", "Zr", "Zr", "Zr", "Zr", "Zr", "Zr", "Zr", "Zr", "P", "P", "P", "P", "P", "P", "In", "In", "In", "In", "In", "P", "P", "P", "P", "P", "In", "In", "In", "In", "In", "P", "P", "P", "P", "P", "In", "In", "In", "In", "In", "P", "P", "P", "P", "P", "In", "In", "In", "In", "In", "P", "P", "P", "P", "P", "In", "In", "In", "In", "In", "P", "P", "P", "P", "P", "In", "In", "In", "In", "In", "P", "P", "P", "P", "P", "In", "In", "In", "In", "In", "P", "P", "P", "P", "P", "In", "In", "In", "In", "Zr", "In", "P", "P", "P", "P", "P", "P", "Zr", "Zr", "Zr", "Zr", "Zr", "Zr", "Zr", "Zr", "Zr", "C", "C", "C", "C", "C", "C", "C", "C", "C", "Zr", "Zr", "Zr", "Zr", "Zr", "Zr", "Zr", "Zr", "Zr", "C", "C", "C", "C", "C", "C", "C", "C", "C", "Zr", "Zr", "Zr", "Zr", "Zr", "Zr", "Zr", "Zr", "Zr", "C", "C", "C", "C", "C", "C", "C", "C", "C", "Zr", "Zr", "Zr", "Zr", "Zr", "Zr", "Zr", "Zr", "Zr", "C", "C", "C", "C", "C", "C", "C", "C", "C"], "cartesian_positions_angstrom": [[-3.506, 5.075, -16.532], [2.031, 3.661, -16.53], [-5.845, 7.396, -16.516], [-11.405, 8.765, -16.521], [-1.208, 2.748, -16.524], [-2.588, 8.306, -16.512], [-9.076, 6.471, -16.505], [-0.268, 5.998, -16.513], [-8.155, 9.715, -16.504], [0.621, 2.241, -15.12], [-3.967, 6.886, -15.103], [-7.244, 6.021, -15.05], [-8.625, 11.53, -15.034], [1.579, 5.526, -15.043], [-4.917, 3.663, -15.032], [-1.656, 4.618, -15.007], [-6.305, 9.254, -14.986], [-9.56, 8.328, -14.965], [-0.727, 0.893, -13.94], [-5.346, 5.574, -13.926], [-4.416, 8.764, -13.899], [-3.117, 3.238, -13.87], [-10.05, 10.201, -13.858], [0.198, 4.123, -13.868], [-6.77, 11.054, -13.823], [-7.737, 7.864, -13.818], [-2.142, 6.417, -13.804], [-3.702, 5.01, -11.922], [0.088, 5.89, -11.926], [-8.635, 6.317, -11.893], [0.165, 2.197, -11.895], [-8.31, 10.078, -11.874], [-4.473, 7.082, -11.841], [-1.976, 2.086, -10.405], [-6.518, 6.399, -10.36], [-1.895, 6.174, -10.331], [-10.377, 10.412, -10.309], [-6.367, 10.44, -10.225], [-6.263, 4.197, -9.01], [2.147, 4.182, -8.906], [-2.03, 4.112, -8.837], [-10.468, 8.364, -8.817], [-6.334, 8.369, -8.772], [-0.017, 0.022, -7.346], [-4.144, 8.321, -7.428], [-8.403, 8.347, -7.302], [0.058, 4.17, -7.382], [-4.189, 4.181, -7.44], [0.009, 2.1, -5.896], [-8.348, 6.219, -5.918], [-8.357, 10.454, -5.891], [0.0, 6.274, -5.94], [-4.17, 6.249, -5.94], [-6.262, 10.436, -4.428], [-2.087, 6.262, -4.428], [-6.262, 6.262, -4.428], [2.087, 2.087, -4.428], [-2.087, 2.087, -4.428], [-10.436, 8.349, -2.952], [-6.262, 4.174, -2.952], [-6.262, 8.349, -2.952], [2.087, 4.174, -2.952], [-2.087, 4.174, -2.952], [-4.174, 8.349, -1.476], [0.0, 4.174, -1.476], [-4.174, 4.174, -1.476], [-8.349, 8.349, -1.476], [0.0, 0.0, -1.476], [-8.349, 6.262, 0.0], [0.0, 6.262, 0.0], [-4.174, 6.262, 0.0], [-8.349, 10.436, 0.0], [0.0, 2.087, 0.0], [-2.087, 6.262, 1.476], [2.087, 2.087, 1.476], [-2.087, 2.087, 1.476], [-6.262, 6.262, 1.476], [-6.262, 10.436, 1.476], [-6.262, 4.174, 2.952], [2.087, 4.174, 2.952], [-2.087, 4.174, 2.952], [-6.262, 8.349, 2.952], [-10.436, 8.349, 2.952], [0.0, 4.174, 4.428], [-8.349, 8.349, 4.428], [0.0, 0.0, 4.428], [-4.174, 4.174, 4.428], [-4.174, 8.349, 4.428], [-0.023, 6.272, 5.935], [-8.379, 10.432, 5.89], [0.082, 2.081, 5.877], [-4.198, 6.267, 5.973], [-8.352, 6.254, 5.943], [2.111, 2.009, 7.414], [-6.288, 6.266, 7.466], [-6.314, 10.474, 7.339], [-2.019, 2.103, 7.237], [-2.101, 6.368, 7.438], [-2.058, 4.159, 8.729], [-6.477, 8.423, 8.839], [2.353, 4.196, 8.774], [-10.516, 8.294, 8.95], [-2.156, 8.386, 9.06], [0.206, 4.165, 9.984], [-4.426, 8.537, 10.258], [-8.454, 8.333, 10.437], [-8.324, 12.377, 10.573], [-2.308, 2.837, 10.901], [-5.327, 4.309, 11.446], [-0.066, 2.13, 11.904], [-8.927, 10.296, 11.983], [-8.49, 6.284, 11.994], [-4.98, 6.957, 12.12], [-2.654, 4.895, 12.107], [0.474, 5.495, 12.185], [-5.331, 8.931, 13.962], [-6.332, 5.75, 13.971], [2.49, 5.241, 13.964], [-8.636, 8.044, 13.984], [1.606, 1.978, 13.978], [-3.97, 3.334, 13.983], [-3.082, 6.58, 13.99], [-0.784, 4.263, 13.995], [-7.684, 11.25, 14.063], [-6.793, 7.579, 15.141], [0.214, 0.593, 15.154], [-3.545, 8.495, 15.153], [-5.812, 10.826, 15.168], [1.14, 3.804, 15.158], [-4.471, 5.228, 15.17], [-2.152, 2.841, 15.179], [-1.208, 6.12, 15.191], [-9.044, 9.899, 15.233], [-1.677, 8.0, 16.612], [-4.924, 7.076, 16.631], [-8.168, 6.161, 16.639], [-0.272, 2.425, 16.637], [0.641, 5.66, 16.636], [2.976, 3.374, 16.645], [-7.219, 9.407, 16.65], [-10.461, 8.492, 16.652], [-2.608, 4.742, 16.638], [2.516, 5.23, 17.954], [1.591, 1.986, 17.958], [-3.988, 3.361, 17.942], [-0.739, 4.288, 17.949], [-6.299, 5.693, 17.938], [-3.062, 6.612, 17.936], [-8.608, 8.021, 17.957], [-5.361, 8.944, 17.947], [-7.679, 11.269, 17.96], [-1.199, 6.153, 19.323], [-2.126, 2.906, 19.329], [-3.51, 8.475, 19.32], [-4.445, 5.225, 19.321], [-5.827, 10.803, 19.336], [-6.756, 7.551, 19.33], [0.2, 0.596, 19.336], [-9.073, 9.878, 19.337], [1.123, 3.838, 19.335], [0.662, 5.694, 20.687], [-0.263, 2.452, 20.691], [-1.654, 8.011, 20.679], [-2.584, 4.766, 20.683], [-8.143, 6.162, 20.683], [-4.898, 7.086, 20.68], [-10.463, 8.485, 20.691], [-7.214, 9.412, 20.687], [2.987, 3.382, 20.692], [-3.041, 6.625, 22.031], [-3.969, 3.381, 22.035], [-5.353, 8.951, 22.032], [-6.285, 5.7, 22.033], [-7.676, 11.276, 22.04], [-8.602, 8.027, 22.038], [2.527, 5.243, 22.044], [1.601, 1.995, 22.044], [-0.72, 4.312, 22.041], [-1.181, 6.16, 23.422], [-2.112, 2.911, 23.429], [-3.501, 8.486, 23.417], [-4.431, 5.234, 23.418], [-5.816, 10.805, 23.419], [-6.752, 7.555, 23.416], [0.209, 0.613, 23.431], [-9.064, 9.884, 23.423], [1.132, 3.85, 23.434]]}, "structure_relaxed_in_r2scan": {"lattice_angstrom": [[4.174, 4.174, 0.0], [-12.523, 8.349, 0.0], [-3.696, 4.37, 41.195]], "species": ["Zr", "Zr", "Zr", "Zr", "Zr", "Zr", "Zr", "Zr", "Zr", "C", "C", "C", "C", "C", "C", "C", "C", "C", "Zr", "Zr", "Zr", "Zr", "Zr", "Zr", "Zr", "Zr", "Zr", "P", "P", "P", "P", "P", "P", "In", "In", "In", "In", "In", "P", "P", "P", "P", "P", "In", "In", "In", "In", "In", "P", "P", "P", "P", "P", "In", "In", "In", "In", "In", "P", "P", "P", "P", "P", "In", "In", "In", "In", "In", "P", "P", "P", "P", "P", "In", "In", "In", "In", "In", "P", "P", "P", "P", "P", "In", "In", "In", "In", "In", "P", "P", "P", "P", "P", "In", "In", "In", "In", "In", "P", "P", "P", "P", "P", "In", "In", "In", "In", "Zr", "In", "P", "P", "P", "P", "P", "P", "Zr", "Zr", "Zr", "Zr", "Zr", "Zr", "Zr", "Zr", "Zr", "C", "C", "C", "C", "C", "C", "C", "C", "C", "Zr", "Zr", "Zr", "Zr", "Zr", "Zr", "Zr", "Zr", "Zr", "C", "C", "C", "C", "C", "C", "C", "C", "C", "Zr", "Zr", "Zr", "Zr", "Zr", "Zr", "Zr", "Zr", "Zr", "C", "C", "C", "C", "C", "C", "C", "C", "C", "Zr", "Zr", "Zr", "Zr", "Zr", "Zr", "Zr", "Zr", "Zr", "C", "C", "C", "C", "C", "C", "C", "C", "C"], "cartesian_positions_angstrom": [[-3.502, 5.066, -16.527], [2.047, 3.662, -16.534], [-5.832, 7.375, -16.515], [-11.399, 8.768, -16.522], [-1.196, 2.742, -16.535], [-2.578, 8.304, -16.508], [-9.078, 6.452, -16.512], [-0.268, 5.992, -16.512], [-8.154, 9.693, -16.508], [0.618, 2.231, -15.102], [-3.971, 6.871, -15.087], [-7.24, 6.015, -15.035], [-8.618, 11.523, -15.041], [1.584, 5.521, -15.049], [-4.881, 3.656, -15.03], [-1.633, 4.628, -14.999], [-6.284, 9.271, -14.968], [-9.528, 8.334, -14.952], [-0.717, 0.888, -13.945], [-5.325, 5.563, -13.923], [-4.395, 8.781, -13.897], [-3.097, 3.223, -13.873], [-10.038, 10.218, -13.873], [0.224, 4.13, -13.874], [-6.77, 11.062, -13.832], [-7.724, 7.86, -13.813], [-2.142, 6.418, -13.8], [-3.664, 5.002, -11.934], [0.088, 5.885, -11.915], [-8.693, 6.338, -11.886], [0.144, 2.193, -11.898], [-8.305, 10.037, -11.889], [-4.501, 7.095, -11.849], [-1.985, 2.09, -10.433], [-6.537, 6.391, -10.394], [-1.916, 6.188, -10.338], [-10.373, 10.417, -10.343], [-6.407, 10.446, -10.217], [-6.267, 4.209, -8.994], [2.139, 4.184, -8.9], [-2.038, 4.122, -8.835], [-10.47, 8.378, -8.804], [-6.34, 8.359, -8.768], [-0.024, 0.026, -7.35], [-4.152, 8.324, -7.438], [-8.401, 8.349, -7.305], [0.051, 4.165, -7.392], [-4.188, 4.186, -7.442], [0.007, 2.103, -5.88], [-8.353, 6.222, -5.901], [-8.359, 10.457, -5.878], [-0.001, 6.274, -5.927], [-4.17, 6.256, -5.924], [-6.262, 10.436, -4.428], [-2.087, 6.262, -4.428], [-6.262, 6.262, -4.428], [2.087, 2.087, -4.428], [-2.087, 2.087, -4.428], [-10.436, 8.349, -2.952], [-6.262, 4.174, -2.952], [-6.262, 8.349, -2.952], [2.087, 4.174, -2.952], [-2.087, 4.174, -2.952], [-4.174, 8.349, -1.476], [0.0, 4.174, -1.476], [-4.174, 4.174, -1.476], [-8.349, 8.349, -1.476], [0.0, 0.0, -1.476], [-8.349, 6.262, 0.0], [0.0, 6.262, 0.0], [-4.174, 6.262, 0.0], [-8.349, 10.436, 0.0], [0.0, 2.087, 0.0], [-2.087, 6.262, 1.476], [2.087, 2.087, 1.476], [-2.087, 2.087, 1.476], [-6.262, 6.262, 1.476], [-6.262, 10.436, 1.476], [-6.262, 4.174, 2.952], [2.087, 4.174, 2.952], [-2.087, 4.174, 2.952], [-6.262, 8.349, 2.952], [-10.436, 8.349, 2.952], [0.0, 4.174, 4.428], [-8.349, 8.349, 4.428], [0.0, 0.0, 4.428], [-4.174, 4.174, 4.428], [-4.174, 8.349, 4.428], [-0.016, 6.265, 5.919], [-8.376, 10.435, 5.881], [0.105, 2.082, 5.865], [-4.192, 6.267, 5.948], [-8.35, 6.254, 5.923], [2.126, 2.03, 7.444], [-6.284, 6.247, 7.464], [-6.307, 10.476, 7.343], [-2.004, 2.098, 7.239], [-2.098, 6.333, 7.441], [-2.039, 4.143, 8.724], [-6.472, 8.412, 8.811], [2.378, 4.209, 8.809], [-10.484, 8.296, 8.937], [-2.152, 8.365, 9.04], [0.219, 4.171, 10.018], [-4.425, 8.533, 10.244], [-8.428, 8.313, 10.46], [-8.243, 12.357, 10.642], [-2.295, 2.831, 10.933], [-5.406, 4.244, 11.472], [-0.076, 2.135, 11.928], [-8.956, 10.27, 12.004], [-8.469, 6.256, 12.005], [-4.998, 6.995, 12.133], [-2.682, 4.887, 12.151], [0.493, 5.504, 12.213], [-5.331, 8.939, 13.982], [-6.33, 5.749, 13.971], [2.466, 5.236, 13.998], [-8.647, 8.049, 13.987], [1.604, 1.969, 14.013], [-3.98, 3.336, 13.994], [-3.089, 6.6, 14.009], [-0.799, 4.275, 14.003], [-7.69, 11.265, 14.058], [-6.794, 7.564, 15.147], [0.202, 0.604, 15.164], [-3.56, 8.512, 15.157], [-5.82, 10.844, 15.166], [1.125, 3.795, 15.159], [-4.452, 5.256, 15.181], [-2.163, 2.846, 15.2], [-1.206, 6.124, 15.203], [-9.036, 9.908, 15.223], [-1.664, 8.008, 16.631], [-4.914, 7.08, 16.656], [-8.152, 6.165, 16.652], [-0.284, 2.45, 16.658], [0.637, 5.688, 16.659], [2.968, 3.378, 16.664], [-7.226, 9.41, 16.663], [-10.469, 8.484, 16.672], [-2.605, 4.762, 16.647], [2.514, 5.231, 17.945], [1.588, 1.987, 17.945], [-3.994, 3.375, 17.941], [-0.731, 4.304, 17.939], [-6.298, 5.704, 17.939], [-3.064, 6.624, 17.942], [-8.614, 8.026, 17.938], [-5.366, 8.957, 17.932], [-7.683, 11.274, 17.951], [-1.204, 6.162, 19.322], [-2.129, 2.913, 19.332], [-3.508, 8.482, 19.32], [-4.443, 5.232, 19.316], [-5.831, 10.808, 19.331], [-6.758, 7.557, 19.331], [0.196, 0.603, 19.33], [-9.077, 9.883, 19.337], [1.121, 3.845, 19.336], [0.667, 5.703, 20.671], [-0.267, 2.462, 20.674], [-1.657, 8.024, 20.663], [-2.581, 4.776, 20.667], [-8.148, 6.171, 20.668], [-4.904, 7.1, 20.666], [-10.467, 8.49, 20.673], [-7.218, 9.416, 20.669], [2.984, 3.386, 20.672], [-3.042, 6.634, 21.998], [-3.97, 3.387, 22.007], [-5.358, 8.959, 21.999], [-6.288, 5.708, 22.003], [-7.678, 11.282, 22.014], [-8.607, 8.032, 22.01], [2.522, 5.243, 22.014], [1.598, 1.997, 22.017], [-0.725, 4.314, 22.007], [-1.18, 6.168, 23.398], [-2.117, 2.924, 23.405], [-3.504, 8.492, 23.395], [-4.433, 5.244, 23.385], [-5.826, 10.816, 23.395], [-6.755, 7.566, 23.392], [0.209, 0.622, 23.405], [-9.068, 9.893, 23.391], [1.132, 3.857, 23.408]]}}], "notes_on_the_results": {"notes": ["in cell 1 the two interfaces together are rich in the semiconductor's anions, as the search could choose among a face's endings and add atoms; a real contact with fewer to draw on could have another barrier", "at electron barriers under 0.09 eV the Fermi level is inside r²SCAN's own conduction band, whose electrons may hold the barrier up", "the search could add or remove atoms at the chemical potentials given, as if from a reservoir, and the interface energy includes what that gained; had the two crystals been their only source, with pure elements left over, the same cells would give 1.34 J/m², or less if those elements reacted in turn"]}, "run_times": ["structure search with the learned potential PET-MAD, 6 runs (109 to 225 atoms): 533 to 1,024 s each on 16 vCPUs (AMD EPYC, Intel Xeon).", "r²SCAN relaxation in our DFT code (187 atoms): 233 s on 16 vCPUs (AMD EPYC).", "r²SCAN single point in our DFT code (187 atoms): 602 s on 60 vCPUs (Intel Xeon)."]}